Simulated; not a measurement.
{"formula": "LaSiBO5", "space_group": "P3_1", "property": "dielectric response", "method": {"name": "r²SCAN perturbation theory, at 0 K", "program": "dft", "known_error": "In our tests against measurements, in r²SCAN, electronic permittivities of main-group and closed-shell compounds were typically 4% too high (65 crystals), and static ones under 20 were 4% off (85, mostly measured at room temperature)."}, "notes": ["The indices and the reflectance, at normal incidence, hold well below the gap and above the vibrations, and the polarisability is by Clausius and Mossotti's relation. A single permittivity is a mean over directions, and the single index and the reflectance follow from the mean electronic permittivity. The principal indices are listed lowest first, and the birefringence is their spread.", "Tensors have x along a and y in the plane of a and b, and a Born tensor is that of the atom at its site's listed position, with a row for each direction of the field. An element's sites are numbered in the structure's order.", "The listed frequencies are harmonic, at Γ and transverse, with each degenerate set given once. Stability away from Γ wasn't calculated.", "The static permittivity is for a cell that keeps its shape, so it leaves out any part from a piezoelectric strain.", "The remaining notes are on the crystal's structure and ground state.", "The gap in r²SCAN is typically 20 to 30% too narrow, by our tests."], "structure": {"cell": {"a": 6.89, "c": 6.738}, "sites": [["La", "3a", -0.0008, 0.4094, 0], ["Si", "3a", 0.4155, 0.002, 0.1683], ["B", "3a", 0.0122, 0.8989, 0.979], ["O", "3a", 0.0524, 0.0011, 0.7851], ["O", "3a", 0.1348, 0.6068, 0.6611], ["O", "3a", 0.1532, 0.3465, 0.361], ["O", "3a", 0.3324, 0.1414, 0.3136], ["O", "3a", 0.5458, 0.3987, 0.6716]], "relaxed_in": "r²SCAN", "starting_structure": "a calculated one from the Materials Project"}, "values": {"static_permittivity": 10.9, "electronic_permittivity": 3.27, "ionic_permittivity": 7.63, "refractive_index": 1.81, "principal_refractive_indices": [1.803, 1.803, 1.818], "birefringence": 0.014, "reflectance_below_the_gap": 0.083, "electronic_polarisability_Å3_per_formula_unit": 9.49, "static_permittivity_tensor": [[10.4, 0, 0], [0, 10.4, 0], [0, 0, 11.8]], "electronic_permittivity_tensor": [[3.25, 0, 0], [0, 3.25, 0], [0, 0, 3.3]], "born_charges_e": [{"site": "La", "mean": 4.15, "tensor": [[4.42, 0.24, -0.12], [0.27, 4.05, -0.2], [-0.07, -0.19, 3.98]]}, {"site": "Si", "mean": 3.25, "tensor": [[3.22, 0.03, 0.01], [-0.01, 2.94, -0.21], [0.06, -0.18, 3.59]]}, {"site": "B", "mean": 2.54, "tensor": [[2.45, 0.06, 0.09], [0.02, 2.66, 0.23], [0.03, 0.11, 2.52]]}, {"site": "O1", "mean": -1.88, "tensor": [[-2.11, 0.02, -0.4], [0.05, -1.26, 0.27], [-0.41, 0.29, -2.27]]}, {"site": "O2", "mean": -2.05, "tensor": [[-1.3, -0.36, -0.08], [-0.37, -2.68, -0.2], [-0.08, -0.2, -2.18]]}, {"site": "O3", "mean": -1.97, "tensor": [[-2.15, 0.3, 0.38], [0.26, -2.05, -0.2], [0.33, -0.25, -1.71]]}, {"site": "O4", "mean": -1.98, "tensor": [[-2.49, 0.2, 0.2], [0.26, -1.73, -0.17], [0.18, -0.15, -1.72]]}, {"site": "O5", "mean": -2.07, "tensor": [[-1.3, 0.36, 0.08], [0.35, -2.68, -0.2], [0.09, -0.16, -2.22]]}], "infrared_active_frequencies_cm-1": [77, 98, 112, 121, 142, 145, 151, 176, 178, 199, 201, 248, 249, 277, 300, 310, 337, 364, 364, 399, 401, 442, 467, 480, 484, 528, 528, 559, 606, 642, 668, 736, 820, 826, 857, 868, 902, 919, 954, 974, 981, 1008, 1018, 1027, 1028, 1142], "permittivity_that_each_adds": [0.15, 0.03, 0.13, 0.27, 0.09, 0.15, 0.06, 1.64, 2.65, 0.01, 0.43, 0.04, 0.0, 0.0, 0.0, 0.04, 0.01, 0.06, 0.07, 0.01, 0.04, 0.25, 0.0, 0.07, 0.05, 0.01, 0.11, 0.03, 0.01, 0.04, 0.0, 0.1, 0.04, 0.09, 0.0, 0.41, 0.0, 0.13, 0.01, 0.0, 0.13, 0.09, 0.04, 0.02, 0.1, 0.0], "other_optical_frequencies_cm-1": [], "highest_polar_longitudinal_frequency_cm-1": 1144}, "ground_state": {"method": "r²SCAN", "program": "dft", "energy_above_hull_meV_per_atom": 0, "magnetic_order": "none"}, "notes_on_the_results": {"notes": ["Of the 7.63 that the ions add to the mean permittivity, 2.65 comes from the vibration at 178 cm⁻¹ (kinetic energy 54% O and 37% La) and 1.64 from that at 176 cm⁻¹ (52% O and 38% La). The lowest vibration that adds 0.1 or more is at 77 cm⁻¹ (60% La and 36% O), and adds 0.15. The polar vibrations' mean frequency, weighted by what each adds and taken over inverse squares, is 184 cm⁻¹.", "The lowest optical vibration's kinetic energy is 60% La and 36% O, and the highest one's 48% B and 48% O."]}, "run_times": {"this_property": ["r²SCAN DFPT Γ-point phonons, permittivity and Born charges with their ground state (24 atoms, 4×4×4 k-mesh, further k-points of its own for the field's response): 89 s on 16 vCPUs (Intel Xeon)."]}}